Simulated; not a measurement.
{"formula": "Na3Tl3VBr8", "space_group": "R-3m", "property": "band gap", "method": {"name": "HSE06, without phonons or spin–orbit coupling, but for the values that name the coupling", "program": "dft", "known_error": "In our tests on 44 magnetic insulators of 3d metals, HSE06 missed the measured gap, mostly an edge of absorption, by 0.7 eV on average, and was usually too wide."}, "notes": ["The least direct gap is taken within one spin.", "Excitations within a partly filled d shell can absorb light far below this gap.", "That is with the moments along c, and is only an estimate, since a magnet's band edges may be other states in the two methods.", "Coordinates of k are in the reciprocal axes of the conventional cell.", "The remaining notes are on the crystal's structure and ground state.", "r²SCAN+U+rVV10 can choose the wrong magnetic order, or give one to a crystal that really has none."], "caution": "The crystal's structure or ground state is in some doubt; see the notes after the results.", "values": {"band_gap_eV": 2.96, "gap_type": "indirect", "valence_top_at": "zone-boundary point k = (0.5, 0, 0.5)", "conduction_bottom_at": "Γ", "least_direct_gap_eV": 3.09, "least_direct_gap_at": "Γ", "band_gap_with_spin_orbit_eV": 2.81, "sizes_of_the_largest_moments_within_atomic_spheres_μB": {"V": 2.63}}, "structure": {"cell": {"a": 8.411, "c": 23.015}, "sites": [["Na", "9d", 0.5, 0, 0.5], ["Tl", "9e", 0.5, 0, 0], ["V", "3b", 0, 0, 0.5], ["Br", "6c", 0, 0, 0.2378], ["Br", "18h", 0.153, 0.847, 0.566]], "relaxed_in": "r²SCAN+U+rVV10 (U = 1 eV on V)", "starting_structure": "a calculated one from the Alexandria database"}, "ground_state": {"method": "r²SCAN+U+rVV10", "program": "dft", "energy_above_hull_meV_per_atom": 42, "band_gap_eV": 2.3, "band_gap_with_spin_orbit_eV": 2.14, "magnetic_order": "ferromagnetic", "kind_of_order_is_decided_in_this_method": false}, "notes_on_the_results": {"notes": ["Both edges belong to the majority spin.", "The gap with spin–orbit coupling is HSE06's, less the 0.15 eV that the coupling takes from the gap in r²SCAN+U+rVV10 on this structure.", "The remaining notes are on the crystal's structure and ground state.", "The magnetic order is undecided, since the lowest states are too close to rank with confidence. The spins lie 8.4 Å or more apart and hardly couple, so they would be paramagnetic at all but the lowest temperatures."]}, "run_times": {"this_property": ["HSE06 single point with band energies (15 atoms, 16 k-points, bands at 2 k-points, spin-polarised): 56 s on 16 vCPUs (Intel Xeon)."]}}